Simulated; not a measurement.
{"formula": "Ho2Fe2Si2C", "space_group": "C2/m", "property": "magnetic moments under pressure", "method": {"name": "r²SCAN, from cells of slightly less and more volume with the shape and atoms relaxed, at 0 K", "program": "our DFT code", "known_error": "In our tests of r²SCAN on three strongly magnetic metals, the net moment's fall with pressure was within 12% of the measured one in two of them, but three times too small in YFe₂, and in 29 crystals whose d ln m/d ln V was 1 or more, another meta-GGA found no magnetic order in half, and typically differed by a factor of two in the rest; none of those tests used our PAW files with 4f in the core."}, "notes": ["The remaining notes are on the crystal's structure and ground state.", "Ho is calculated as trivalent, with its 4f electrons held in the core, so their moment and levels are left out. Its PAW file is pslibrary's, regenerated with an added f projector that was set by agreement with VASP.", "r²SCAN can give a metal moments that are too large, or that the real one lacks, and can choose the wrong order."], "caution": "The crystal's structure or ground state is in some doubt; see the notes after the results.", "structure": {"cell": {"a": 10.629, "b": 3.913, "c": 6.749, "beta": 130.01}, "sites": [["Ho", "4i", 0.4415, 0, 0.7079], ["Fe", "4i", 0.2015, 0, 0.0987], ["Si", "4i", 0.158, 0, 0.7114], ["C", "2a", 0, 0, 0]], "relaxed_in": "r²SCAN", "starting_structure": "a calculated one from the Open Quantum Materials Database"}, "values": {"log_moment_slope_with_log_volume": 4.21, "hydrostatic_bulk_modulus_GPa": 109}, "ground_state": {"method": "r²SCAN", "program": "our DFT code", "energy_above_hull_meV_per_atom": 0, "magnetic_order_without_4f_moments": "antiferromagnetic"}, "notes_on_the_results": {"notes": ["With 2% less and more volume (steps of 0.02 in ln V), and the shape and atoms relaxed, in the same magnetic order, the pressure changes by +2.23 and −2.11 GPa, which is a bulk modulus of 109 GPa. Each 1% of volume changes a by 0.39%, b by 0.24% and c by 0.38%, and the angles too.", "The integral of the spin density's size, which is 0.55 μB per atom, changes by −9.30% when squeezed and by +7.56% when stretched, so d ln m/d ln V is 4.21.", "The remaining notes are on the crystal's structure and ground state.", "In its magnetic order, a distortion shifts atoms by up to 0.01 Å, which is averaged out in the structure that is given."]}, "run_times": {"this_property": ["Our DFT code, r²SCAN relaxation in a fixed cell, 11 runs (14 atoms, 486 k-points, spin-polarised): from 64 s (3 steps) to 2.1 min (4 steps) on 16 vCPUs (AMD EPYC), summing to 16 min."]}}